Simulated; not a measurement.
{"formula": "ZrIrPdAl", "space_group": "F-43m", "property": "plasma frequency and Fermi velocity", "method": {"name": "r²SCAN", "program": "The DFT code and BoltzTraP2 26.3.1", "known_error": "In our tests on 28 metals, its plasma frequencies missed the measured ones by 13% in the median and were mostly too high, most of all in the magnets Fe and FeSn, at 1.7 and 2.6 times the measured."}, "notes": ["BoltzTraP2 interpolated the bands from 256 irreducible k-points. The sums over the Fermi surface are at 300 K, without spin–orbit coupling. The plasma frequency is Drude's, unscreened. All electrons are taken to have one mean free path λ, which isn't calculated. Correlations that make electrons heavier are left out."], "values": {"plasma_frequency_eV": 4.73, "rms_fermi_velocity_1e5_m_per_s": 5.3, "resistivity_times_mean_free_path_1e-16_ohm_m2": 12.0}, "structure": {"cell": {"a": 6.375}, "sites": [["Zr", "4a", 0, 0, 0], ["Ir", "4c", 0.25, 0.25, 0.25], ["Pd", "4d", 0.75, 0.75, 0.75], ["Al", "4b", 0.5, 0.5, 0.5]], "relaxed_in": "r²SCAN", "starting_structure": "a calculated one from the Alexandria database"}, "ground_state": {"method": "r²SCAN", "program": "dft", "energy_above_hull_meV_per_atom": 63, "magnetic_order": "none"}, "notes_on_the_results": {"notes": ["On their own k-mesh, these sums have 0.49 states per eV and atom at the Fermi level."]}, "run_times": {"this_property": ["r²SCAN single point with band energies, 5 runs (4 atoms, 9×9×9 k-mesh): from 8 s (bands at 47 k-points) to 12 s (bands at 256 k-points) on 4 vCPUs (AMD EPYC), summing to 46 s.", "BoltzTraP2, band interpolation and Boltzmann transport, 3 runs (4 atoms, 2 bands): from 5 s (47 irreducible k-points) to 5 s (256 irreducible k-points) on 4 vCPUs (AMD EPYC), summing to 15 s.", "Together these used 4.1 vCPU-minutes."]}}